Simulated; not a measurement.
{"formula": "Sr2Ca2BiSbO", "space_group": "I4mm", "property": "refractive index and optical absorption", "method": {"name": "r²SCAN with spin–orbit coupling, by independent particles, with the shift that would give HSE06's gap without the coupling, and without excitons, local fields or phonons", "program": "dft", "known_error": "In our tests it missed 15 measured gaps of compounds of Tl, Pb or Bi by 0.4 eV on average, mostly too low, and eight refractive indices were 4% too high."}, "notes": ["Each transition is smeared by 0.1 eV, which limits how well an onset is placed.", "The remaining notes are on the crystal's structure and ground state.", "Without spin–orbit coupling, the gap in r²SCAN+rVV10 of a compound of Pb, Bi or Po can be far wider than the real one, as it is in PbTe and Bi₂Te₃.", "With spin–orbit coupling a gap in r²SCAN+rVV10 is usually too narrow, so it needn't be nearer the real one than the gap without."], "caution": "Some of these results are doubtful; see the notes after them.", "structure": {"cell": {"a": 4.792, "c": 16.982}, "sites": [["Sr", "2a", 0, 0, 0], ["Sr", "2a", 0, 0, 0.3298], ["Ca", "4b", 0, 0.5, 0.1621], ["Bi", "2a", 0, 0, 0.798], ["Sb", "2a", 0, 0, 0.5299], ["O", "2a", 0, 0, 0.1606]], "relaxed_in": "r²SCAN+rVV10", "starting_structure": "a calculated one from the Open Quantum Materials Database"}, "values": {"refractive_index_at_long_wavelengths": 2.83, "electronic_permittivity": 7.98, "refractive_index_at_589_nm": 3.29, "refractive_index_at_589_nm_by_polarisation": {"across c": 3.28, "along c": 3.32}, "birefringence_at_long_wavelengths": 0.124, "birefringence_at_589_nm": 0.038, "abbe_number": null, "onset_of_direct_absorption_at_1_per_μm_eV": 1.1, "onset_above_band_gap_eV": 0.16, "onset_of_direct_absorption_at_10_per_μm_eV": 2.2, "direct_absorption_at_589_nm_per_μm": 8.0, "efficiency_of_an_ideal_solar_cell_0.5_μm_thick_by_direct_absorption_percent": 25.0}, "ground_state": {"method": "r²SCAN+rVV10", "program": "dft", "energy_above_hull_meV_per_atom": 1, "magnetic_order": "none"}, "notes_on_the_results": {"notes": ["Every transition is moved up by 0.23 eV, which without the coupling would make the least direct gap 1.47 eV, as in HSE06. The coupling narrows r²SCAN's least direct gap by 0.43 eV, to 0.82 eV, which the shift makes 1.05 eV. It narrows r²SCAN's band gap by 0.42 eV, and the same change turns the 1.36 eV in HSE06 into 0.94 eV.", "Some polarisation reaches 1 per μm at 1.06 eV, and at 2.02 eV all of them do, a spread of 0.96 eV. By axis, it is first reached at 1.06 eV across c and 2.02 eV along c.", "Up to 8 eV, the mean ε₂, smoothed, has peaks of 10 at 3.1 eV and 8.8 at 4.8 eV.", "Light of 589 nm lies above the direct gap, so the index there is the real part of a complex one, which we haven't tested and which can change fast with the wavelength. The mean index rises by 0.2336 from 656 to 486 nm, for an Abbe number of 9.8, which doesn't count, since the crystal absorbs at or near those wavelengths.", "Sunlight (AM1.5G) offers 51.5 mA/cm² above the band gap of 0.94 eV, of which a film 500 nm thick on a mirror, with no reflection at its front, absorbs 42.1 by direct transitions. With only the radiative loss of a perfect absorber with that gap, a film's efficiency would be 25.0%.", "Without the coupling, by the same functional and shift, absorption would reach 1 per μm at 1.47 eV, which is 0.11 eV above its band gap of 1.36 eV; the spread between polarisations would be 0.82 eV; at 589 nm the absorption would be 5.5 per μm and the index 3.24; a film's efficiency would be 28.2%."]}, "run_times": {"this_property": ["r²SCAN single point, 2 runs (7 atoms): 8 s (75 k-points) and 14 s (243 k-points) on 4 vCPUs (AMD EPYC).", "r²SCAN single point with band energies, 2 runs (7 atoms, 75 k-points): 10 s (bands at 6 k-points) and 20 s (bands at 39 k-points) on 4 vCPUs (AMD EPYC).", "HSE06 single point (7 atoms, 72 k-points): 15 s on 16 vCPUs (Intel Xeon).", "r²SCAN+SOC single point with band energies (7 atoms, 75 k-points, with a search for the band edges over many further k-points): 13 s on 16 vCPUs (AMD EPYC).", "r²SCAN+SOC single point with independent-particle optics (7 atoms, 147 k-points, 9,408-point k-mesh for the optics, 112 empty bands): 11 min on 32 vCPUs (AMD EPYC).", "r²SCAN single point with independent-particle optics (7 atoms, 147 k-points, 9,408-point k-mesh for the optics, 56 empty bands): 3.2 min on 16 vCPUs (AMD EPYC).", "r²SCAN single point with independent-particle optics (7 atoms, 100 k-points, 56 empty bands): 1.9 min on 4 vCPUs (AMD EPYC).", "Together these used 7.2 vCPU-hours."]}}